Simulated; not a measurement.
{"reaction": "La(OiPr)3 → La(OH)(OiPr)2 + propene", "what": "Loss of an alkene from OiPr in triisopropoxolanthanum, in the gas", "ligands": {"OiPr": "isopropoxo", "OH": "hydroxo"}, "about": "Each species is calculated as one uncharged molecule in vacuum, in its lowest form found, whatever its form in a real solid, liquid or vapour. Molecules are chosen to fill series, and some have never been made.", "series": ["Loss of an alkene from OiPr in M(OiPr)3, in the gas", "Loss of an alkene from X in LaX3, in the gas"], "method": {"program": "The DFT code, in Gaussian basis sets, with all electrons and scalar relativity (X2C).", "structures": "Shapes, conformers and spins were searched with the learned potential OrbMol-v2. The lowest few of each spin were then relaxed in PBE0-D3(BJ), which also gave the harmonic vibrations. That used x2c-TZVPPall on C and H, and the energies' basis on other atoms.", "energies": "Single points on those structures, each with a search for lower electronic states, in x2c-TZVPPall (quadruple zeta from K on) with added diffuse functions, and with no counterpoise correction. Open shells are unrestricted, and so is a singlet where that lowers it. Each species has the spin that is lowest in ωB97M-V, which is the main method. ωB97M(2) is a double hybrid.", "CCSD(T)": "On restricted Hartree–Fock orbitals, in x2c-TZVPPall, plus MP2's change on going to x2c-QZVPPall with added diffuse functions. Hf to Hg instead have cc-pwCVTZ-PP and cc-pwCVQZ-PP, with core potentials. The valence is correlated, with any shells just under it, and the rest is frozen. It isn't extrapolated to a complete basis.", "thermal_terms": "An ideal gas at 1 bar, of rigid rotors with PBE0-D3(BJ)'s unscaled harmonic vibrations. The entropy of modes under about 100 cm⁻¹ is damped by Grimme's formula. Only one conformer counts, so entropies and free energies of floppy molecules are rough. All the methods share these terms, and the spin–orbit shift.", "charges_and_bond_orders": "Intrinsic charges and spin populations come from the DFT code's own form of intrinsic atomic orbitals, and bond orders are Wiberg–Mayer indices in similar orbitals.", "spin_orbit_coupling": "Its shift is that of self-consistent two-component PBE0, in a triple-zeta basis with spin–orbit core potentials on heavy atoms. A light degenerate radical has its first-order lowering instead, and a free F, Cl or Br atom has its hydride's shift plus that lowering (an atom's from the DFT code's built-in PBE atom)."}, "check_against_measurements": "This kind of step is unchecked, as the check had no such case. On 16 measured enthalpies of reductive elimination (of H2, CH4, SiH4 or a halogen, mostly from groups 13 and 14), ωB97M-V is off by a mean of 11 kJ/mol (3.7%), and passes the marks that were set beforehand.", "check_of_the_search": "Of 139 random reactions that were searched again, with 2.5 times the effort and other random starts, 0 of 263 species and 2 of 32 saddles came out over 4 kJ/mol lower. The largest fall in a barrier was 41 kJ/mol (13%). The reaction enthalpies moved by a mean of 0.1 kJ/mol (0.04%). That leaves out 1 whose repeat hadn't ended.", "products_less_reactants": {"enthalpy_at_298_K_kJ_per_mol": {"ωB97M-V": 63.1, "PBE0-D3(BJ)": 75.8, "r²SCAN-D4": 70.6, "ωB97M(2)": 66.8, "CCSD(T)": 63.1}, "agreement": "The 5 values agree on its sign. They span 13 kJ/mol, or 20% of ωB97M-V's.", "its_parts_kJ_per_mol": {"ωB97M-V electronic energy": 74.5, "spin–orbit shift": 0.1, "PBE0-D3(BJ) zero-point energy": -14.0, "heating to 298 K": 2.6}, "PBE0-D3(BJ)_entropy_at_298_K_J_per_mol_K": 183, "ωB97M-V_Gibbs_energy_at_1_bar_kJ_per_mol": {"298 K": 8, "500 K": -31, "700 K": -72}, "D3(BJ)_dispersion's_part_of_PBE0's_value_kJ_per_mol": 13.5}, "barrier": {"path": "One step, in the reactant's spin, in which a hydrogen moves from the alkyl group's second carbon to the ligand's donor atom, whose bond to that group breaks. No other mechanism was searched, and one may be faster.", "search": "It's the lowest found in 48 tries with the learned potential OrbMol-v2, refined in PBE0-D3(BJ). Only the potential's own saddle, which lies close by, was followed downhill to both sides.", "check_against_measurements": "This kind of step is unchecked, as the check had no such case. A check on 9 measured activation energies (of β-hydride elimination from alkyls of B, Al and Ga, and of the decay of SiH4, Si2H6 and GeH4) missed its marks, as only 5 gave a saddle in PBE0. With ωB97M-V added for such saddles, 9 of the same cases give one, and ωB97M-V is off by a mean of 10 kJ/mol (6.3%), and most on Si2H6, whose saddle lies under its products. Its changes between like molecules are 83% off, and too few are clear for a verdict.", "from_the_separate_reactants_to_the_saddle_without_tunnelling": {"enthalpy_at_298_K_kJ_per_mol": {"ωB97M-V": 270.2, "PBE0-D3(BJ)": 268.4, "r²SCAN-D4": 263.1, "ωB97M(2)": 273.6, "CCSD(T)": 273.6}, "agreement": "The 5 values agree on its sign. They span 11 kJ/mol, or 4% of ωB97M-V's.", "its_parts_kJ_per_mol": {"ωB97M-V electronic energy": 288.8, "spin–orbit shift": 0.1, "PBE0-D3(BJ) zero-point energy": -18.7, "heating to 298 K": 0.0}, "PBE0-D3(BJ)_entropy_at_298_K_J_per_mol_K": -3, "ωB97M-V_Gibbs_energy_at_1_bar_kJ_per_mol": {"298 K": 271, "500 K": 272, "700 K": 272}, "D3(BJ)_dispersion's_part_of_PBE0's_value_kJ_per_mol": -0.4}, "saddle_in_PBE0-D3(BJ)": {"imaginary_wavenumber_cm⁻¹": 1104, "breaking": [{"bond": "C–H", "length_Å": 1.656, "order": 0.31}, {"bond": "O–C", "length_Å": 1.576, "order": 0.72}], "forming": [{"bond": "O–H", "length_Å": 1.089, "order": 0.52}], "moving_hydrogen's_intrinsic_charge_e": 0.34, "centre's_intrinsic_charge_e": 1.26, "atoms_Å": "La 0.000 0.000 0.000; C -2.241 3.056 1.652; C -2.719 1.625 1.488; C -3.104 1.003 2.818; O -1.728 0.856 0.866; H -1.365 3.086 2.307; H -1.962 3.480 0.686; H -3.018 3.684 2.093; H -3.607 1.631 0.839; H -3.441 -0.025 2.677; H -3.907 1.566 3.298; H -2.242 0.990 3.490; C 2.190 -3.178 1.911; C 2.490 -2.013 1.081; C 2.351 -2.174 -0.416; O 1.333 -1.055 1.559; H 1.898 -4.079 1.374; H 1.134 -1.931 2.175; H 2.881 -3.375 2.725; H 3.391 -1.453 1.336; H 1.429 -2.722 -0.652; H 3.173 -2.778 -0.803; H 2.380 -1.224 -0.968; C 0.881 3.702 -1.743; C 1.816 2.512 -1.620; C 3.019 2.829 -0.750; O 1.127 1.409 -1.103; H 0.023 3.452 -2.369; H 0.513 3.993 -0.756; H 1.391 4.561 -2.186; H 2.176 2.249 -2.625; H 3.599 3.656 -1.166; H 2.692 3.111 0.254; H 3.670 1.958 -0.666"}}, "rates": {"method": "Transition-state theory for this one path, with no tunnelling or recrossing. It's capped where the step or its reverse would outrun the collisions of hard spheres 5 Å across. It's the forward rate alone, in the high-pressure limit, so a small molecule at a reactor's pressure can be far slower, and a surface far faster. The rates aren't checked against measurements, and an error of 10 kJ/mol changes one 8-fold at 300 °C. The methods share their entropies, whose error can be tenfold too, and isn't in the spread.", "200 °C": {"log10_of_the_rate_per_s": {"ωB97M-V": -17.0, "PBE0-D3(BJ)": -16.8, "r²SCAN-D4": -16.2, "ωB97M(2)": -17.4, "CCSD(T)": -17.4}, "spread_across_methods_in_powers_of_ten": 1.2, "in_ωB97M-V": {"set_by": "the saddle", "ΔH_kJ_per_mol": 271, "log10_of_the_prefactor_of_exp(−ΔH/RT)_per_s": 12.9}}, "300 °C": {"log10_of_the_rate_per_s": {"ωB97M-V": -11.7, "PBE0-D3(BJ)": -11.5, "r²SCAN-D4": -11.0, "ωB97M(2)": -12.0, "CCSD(T)": -12.0}, "spread_across_methods_in_powers_of_ten": 1.0, "in_ωB97M-V": {"set_by": "the saddle", "ΔH_kJ_per_mol": 271, "log10_of_the_prefactor_of_exp(−ΔH/RT)_per_s": 13.0}}, "400 °C": {"log10_of_the_rate_per_s": {"ωB97M-V": -7.9, "PBE0-D3(BJ)": -7.8, "r²SCAN-D4": -7.4, "ωB97M(2)": -8.2, "CCSD(T)": -8.2}, "spread_across_methods_in_powers_of_ten": 0.8, "in_ωB97M-V": {"set_by": "the saddle", "ΔH_kJ_per_mol": 271, "log10_of_the_prefactor_of_exp(−ΔH/RT)_per_s": 13.1}}}, "species": [{"species": "La(OiPr)3", "name": "triisopropoxolanthanum", "formula": "C9H21LaO3", "spin": "singlet", "starts_relaxed": {"by the learned potential": 48, "by DFT, until clearly higher": 2}, "in_PBE0-D3(BJ)": {"bonds_to_the_centre": [{"ligand": "OiPr", "count": 3, "distances_Å": {"La–O": 2.14}, "bond_order": 1.01, "relaxed_force_constant_N_per_m": 229, "ligand's_intrinsic_charge_e": -0.41}], "angles_degrees": {"O–La–O": [109, 110, 112]}, "centre's_charge_e": {"intrinsic": 1.22, "Bader": 2.14}, "dipole_moment_D": 3.05, "highest_filled_level_eV": -6.96, "orbital_gap_eV": 5.81, "zero_point_energy_kJ_per_mol": 764.3, "entropy_at_298_K_J_per_mol_K": 627, "strongest_harmonic_infrared_bands_[cm⁻¹,km/mol]": [[1018, 383], [1174, 368], [1189, 370], [2963, 232], [3121, 235]], "atoms_Å": "La 0.000 0.000 0.000; C -2.008 2.427 2.726; C -2.335 0.975 2.418; C -2.076 0.080 3.618; O -1.598 0.536 1.319; H -0.952 2.522 2.995; H -2.194 3.052 1.851; H -2.610 2.804 3.556; H -3.406 0.911 2.169; H -2.306 -0.959 3.375; H -2.683 0.377 4.477; H -1.022 0.137 3.906; C 2.233 -1.775 2.916; C 1.799 -2.509 1.658; C 0.944 -3.720 1.989; O 1.105 -1.646 0.812; H 2.818 -2.421 3.575; H 1.353 -1.429 3.467; H 2.841 -0.905 2.659; H 2.705 -2.860 1.138; H 0.043 -3.405 2.522; H 1.486 -4.430 2.619; H 0.640 -4.233 1.075; C 1.174 4.094 -0.272; C 2.034 2.845 -0.156; C 2.753 2.789 1.181; O 1.254 1.704 -0.332; H 0.667 4.118 -1.238; H 0.414 4.095 0.514; H 1.774 5.001 -0.174; H 2.795 2.878 -0.952; H 3.409 3.652 1.320; H 2.024 2.779 1.996; H 3.357 1.883 1.250"}}, {"species": "La(OH)(OiPr)2", "name": "hydroxodiisopropoxolanthanum", "formula": "C6H15LaO3", "spin": "singlet", "starts_relaxed": {"by the learned potential": 40, "by DFT, until clearly higher": 3}, "in_PBE0-D3(BJ)": {"bonds_to_the_centre": [{"ligand": "OH", "count": 1, "distances_Å": {"La–O": 2.15}, "bond_order": 1.01, "relaxed_force_constant_N_per_m": 230, "ligand's_intrinsic_charge_e": -0.44}, {"ligand": "OiPr", "count": 2, "distances_Å": {"La–O": 2.142}, "bond_order": 1.0, "relaxed_force_constant_N_per_m": 229, "ligand's_intrinsic_charge_e": -0.41}], "angles_degrees": {"O–La–O": [110, 115]}, "centre's_charge_e": {"intrinsic": 1.26, "Bader": 2.17}, "dipole_moment_D": 2.46, "highest_filled_level_eV": -7.07, "orbital_gap_eV": 5.93, "zero_point_energy_kJ_per_mol": 540.9, "entropy_at_298_K_J_per_mol_K": 545, "strongest_harmonic_infrared_bands_[cm⁻¹,km/mol]": [[517, 195], [1019, 192], [1174, 197], [1189, 185], [1209, 231]], "atoms_Å": "La 0.000 0.000 0.000; O 0.573 -0.889 -1.872; H 1.008 -1.288 -2.621; C 2.228 -1.880 2.930; C 0.710 -1.922 2.855; C 0.078 -1.312 4.095; O 0.265 -1.259 1.712; H 2.600 -2.427 3.799; H 2.568 -0.843 3.004; H 2.665 -2.322 2.033; H 0.400 -2.977 2.795; H 0.382 -0.266 4.192; H 0.382 -1.844 5.000; H -1.011 -1.348 4.024; C 2.482 2.724 1.913; C 1.628 3.037 0.696; C 2.480 3.452 -0.491; O 0.837 1.937 0.366; H 1.853 2.420 2.752; H 3.168 1.902 1.687; H 3.074 3.589 2.220; H 0.967 3.879 0.952; H 3.074 4.341 -0.264; H 3.163 2.642 -0.763; H 1.850 3.669 -1.355"}}, {"species": "propene", "name": "propene", "formula": "C3H6", "smiles": "C=CC", "spin": "singlet"}], "run_times": ["search over shapes, conformers and spins, with the learned potential OrbMol-v2, 3 runs (9 to 34 atoms): 18 to 282 s each on 4 vCPUs (AMD EPYC).", "PBE0-D3(BJ) relaxations and vibrations, in the DFT code, 2 runs (25 to 34 atoms): 726 to 760 s each on 16 vCPUs (AMD EPYC).", "single points in four functionals, with PBE0's charges and bond orders, in the DFT code, 3 runs (25 to 34 atoms): 169 to 483 s each on 16 vCPUs (AMD EPYC, Intel Xeon).", "PBE0-D3(BJ) relaxations and vibrations, in the DFT code (9 atoms): 12 s on 4 vCPUs (AMD EPYC).", "single points in four functionals, with PBE0's charges and bond orders, in the DFT code (9 atoms): 27 s on 4 vCPUs (AMD EPYC).", "PBE0 single points without and with spin–orbit coupling, in the DFT code, 2 runs (34 atoms): 39 to 52 s each on 16 vCPUs (AMD EPYC).", "CCSD(T) in a triple-zeta basis, and MP2 in a quadruple-zeta one, in the DFT code, 3 runs (25 to 34 atoms): 44 to 76 s each on one H200.", "PBE0 single points without and with spin–orbit coupling, in the DFT code (25 atoms): 28 s on 8 vCPUs (AMD EPYC).", "PBE0 single points without and with spin–orbit coupling, in the DFT code (9 atoms): 4 s on 4 vCPUs (AMD EPYC).", "CCSD(T) in a triple-zeta basis, and MP2 in a quadruple-zeta one, in the DFT code (9 atoms): 7 s on 8 vCPUs (AMD EPYC).", "search for the saddle point, with the learned potential OrbMol-v2 (34 atoms): 1,797 s on 4 vCPUs (AMD EPYC).", "PBE0-D3(BJ) saddle search and vibrations, in the DFT code (34 atoms): 903 s on 16 vCPUs (Intel Xeon)."]}